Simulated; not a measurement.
{"title": "A matched pair for the selective deposition of HfO₂: Hf(NMe₂)₄, with SiMe₃(NMe₂) as the inhibitor, on TiSi₂(001) and on HfO₂", "precursor": "Hf(NMe₂)₄ [tetrakis(dimethylamido)hafnium]", "inhibitor": "SiMe₃(NMe₂) [(dimethylamino)trimethylsilane]", "co-reactant": "H₂O [water]", "series": ["Selective deposition: Hf(NMe₂)₄ [tetrakis(dimethylamido)hafnium], after SiMe₃(NMe₂) [(dimethylamino)trimethylsilane], on two surfaces. The first is each member in turn, and the second is amorphous HfO₂ with 6.7 OH per nm²", "Selective deposition: Hf(NMe₂)₄ [tetrakis(dimethylamido)hafnium], after each inhibitor, on two surfaces. The first is bare C54-TiSi₂(001), and the second is amorphous HfO₂ with 6.7 OH per nm²"], "method": "Plane-wave PAW DFT, on periodic slabs. Learned potentials quenched any glass and proposed the poses and paths, and r²SCAN+rVV10 refined the lowest, so it gives the structures, bond lengths and charges. The other functionals' energies are single points on those structures, with hybrids only where the slab has a gap. A lower pose or path may exist, and only a few sorts of first reaction were searched. On a layer those were up to three sorts at what is left of the surface, and one attack on the inhibitor.", "known_errors": "Such calculations failed our test of whether they predict a measured selectivity. A kinetic rule, which we fixed beforehand, turned their energies into a call of growth on one surface, on the other, or with no selectivity. It was right for 22 of 50 published cases (44%), where always saying “no selectivity” is right for 25. Of the 25 selective cases it got 6 and had 3 backwards, and it called 9 of the other 25 selective. Where all the functionals agreed it was right for 19 of 38. On 24 further cases it got 11, as does that same guess. This tests the slabs, the energies and that rule together, and says nothing of any one energy's accuracy. The simpler comparisons of rates that are given here weren't tested themselves, and neither they nor the methods' agreement should be read as a forecast of whether or where a film grows. Each surface is one small, ideal patch, which is taken to stay as it is. A rate is that of the most reactive site that was found, however scarce, so a face with few such sites can seem as reactive as one with many. Steps, grain boundaries, dirt, later reactions, the precursor's decomposition in the gas and the growth of nuclei are left out, so a ratio of first steps' rates isn't a film's selectivity. This method's transition states missed our check against measurements: r²SCAN+rVV10 put 18 of 19, mostly of small molecules on silicon and metals, lower against the gas than experiments do, and was off by 0.38 eV on average (76% of their mean size, or 3.7 decades in a rate at 250 °C), and rev-vdW-DF2 by 0.30 eV (59%). A second check judged r²SCAN+rVV10's mean errors by pass marks that we fixed beforehand. Its measurements are mostly of small molecules, and its desorptions mostly of weakly bound ones, near 200 K. The 55 free-energy barriers to desorption from metals were 22% off, mostly too high, which passes, but is no better than guessing one value for all (rev-vdW-DF2 was 30% off, mostly too low, and misses). Without Au and Ag r²SCAN+rVV10's error is 32%, which would miss. The 31 on bare oxides and graphite were 18% off, which passes (rev-vdW-DF2 was 29% off, and misses). The 20 prefactors of desorption were 1.5 decades off, mostly too high, which only just passes, but is no better than guessing one value for all. The 16 free-energy barriers to a first reaction on metals were 26% off, mostly too low, which misses (rev-vdW-DF2 was 26% off, mostly too low, and misses). The 14 free-energy barriers to a layer's decomposition on metals were 51% off, mostly too high, which misses, and is no better than guessing one value for all (rev-vdW-DF2 was 50% off, and misses). The worst was four times too high, in a perfect layer that left its fragments no free site, and 3 more layers gave no value. The 10 chances that a precursor reacts at a collision were 4.2 decades off, too high in 8, which misses, and is no better than guessing one value for all (rev-vdW-DF2 was 4.0 decades off, too high in 8, and misses). About half of those references are our estimates from the dose that saturates a face, whereas the calculation is for its best site. The 12 chances that H₂ or CH₄ reacts at a collision with a metal were 1.6 decades off, too high in 12, which passes (rev-vdW-DF2 was 1.0 decades off, too high in 10, and passes). The 43 full layers' densities were 27% off, which misses. On metals the outcome was right for 42 of 43 molecules that react on heating, and 18 of 27 that leave whole, which misses. Another 5 of its slowest cases hadn't ended. No rate was checked for a precursor of Mo, Ru or Hf, on a native oxide, or for any precursor on a layer. The TiSi₂(001) slab isn't in its lowest form. The values here count from the slab as it was prepared, unless they say otherwise. We didn't test whether a state has taken a lower form.", "definitions": "Energies are electronic ones, in eV, with no zero-point term. A binding energy, a top and a reaction energy count from the surface and the molecule apart, and are negative where they lie lower. A reaction's top is its highest saddle, or what stands in for one, and its products may lie higher still. Its barrier is that top above the whole molecule's bound state, as it's given. No barrier was searched between that state and the gas or a path's start, so the desorption barrier is taken as the binding's size. A reaction's values are those of the site where its path was followed, and its product may lie lower at another. A table of the fastest reaction's rates takes each method's own fastest at each temperature. But on a layer each reaction's way in from the gas was followed too, and gives the top where it's the harder step. A layer's loss counts from the intact layer, with any co-reactant apart. It's that of one of the better-held molecules, so a weaker one may go sooner, and the last ones later. A method that has no value for it is given r²SCAN+rVV10's in the fates. Those and the uptakes are a freshly dosed layer's, before any co-reactant. A star marks what is bound to the surface, and ·H a molecule or ligand that has taken up a hydrogen.", "rates": {"about": "Rates are by transition-state theory, from each named method's energies on r²SCAN+rVV10's structures, with a value for each temperature. The spread is the range of the methods' logarithms. rev-vdW-DF2 and optB88-vdW are close kin, so their agreement shows little. Gases are ideal, with their translation, rigid rotation, symmetry number and spin. Calculated vibrations are r²SCAN+rVV10's harmonic ones, of the whole molecule and of the surface's light atoms that it engages. A small imaginary one counts as real, and any under 50 cm⁻¹ is raised to that. Estimated vibrations come from a rule of ours, which turns a gas's rigid motions into soft vibrations and is fitted to calculated ones, so their prefactors are only typical ones. On 919 calculated states, most of them outside that fit, it misses the free energy's thermal part by 12% on average (about 13-fold in a rate at 280 °C), and by far more with bulky ligands, so it's shifted to match a like calculated state where there is one. For a bulky precursor that is bonded or reacting on an insulator's layer, that shift instead comes from fits of ours to how tightly its structure is held, made on about 4,000 calculated states. With each face left out in turn, they miss those states' thermal part by 5% on average (about threefold in a rate at 250 °C). They're less sure in the most crowded states, and at a top that is no saddle. On a conductor's layer the same fits are used, and are less sure, since they were made on insulators. They're corrected there by half of their mean miss on the clean face, for that precursor or else for others. Every site is taken to cover 0.2 nm², to match the calculated one, to ignore its neighbours and to trap each molecule that strikes it while it's empty. Desorption follows from that by detailed balance. “At once” marks a constant over kT/h, about 10¹³ s⁻¹, where this theory fails and no spread is given. A reaction's rate is how fast an unreacted site is converted for good, if that were its only reaction. A product can fall back until its by-product leaves, or until a further step uses it up, which is assumed to take a second. Only the time that a site spends unreacted is counted, so a rate can exceed that step's. A layer's group that leaves as a molecule counts as lost only once it's in the gas. An H atom that splits off an arriving molecule on a metal is assumed not to return. The rate includes the wait for a molecule, so it can't exceed the collisions, and methods that all reach that limit may still differ on the barrier. Tunnelling, other conformers and a weakly bound molecule's free gliding are left out, so the spread isn't the whole error. These are single steps on an ideal face, and not rates of growth.", "celsius": [150, 250, 350], "pressures_Pa": {"precursor": 10, "inhibitor": 100, "co-reactant": 100}}, "surfaces": {"TiSi₂(001)": {"is": "bare C54-TiSi₂(001)", "note": "This four-layer slab takes a slight (2×1) distortion, which is calculated and not a measured one.", "work_function_eV": {"r²SCAN+rVV10": 3.84}}, "HfO₂": {"is": "amorphous HfO₂ with 6.7 OH per nm²", "note": "This is one patch of 1.2 nm² of one glass, whose sites differ from each other and from other patches'.", "slab's_band_edges_from_the_vacuum_eV": {"r²SCAN+rVV10": {"highest_filled": -5.69, "lowest_empty": -1.4}, "HSE06-D3(BJ)": {"highest_filled": -6.39, "lowest_empty": -1.07}}}}, "precursor_on_the_clean_surfaces": {"TiSi₂(001)": {"cell": "1.57 nm², 96 atoms before the gas, 3×3 k-points and 510 eV", "whole_molecule": {"held_by": "2 bonds between its N and the face's Ti and 2 bonds between its Hf and the face's Si", "shortest_distances_Å": {"its N to the face's Ti": 2.12, "its Hf to the face's Si": 2.86}, "its_most_stretched_bond": "Hf–N, by 15%", "bader_charge_of_the_bound_molecule_e": -0.24, "binding_energy_eV": {"r²SCAN+rVV10": -3.48, "rev-vdW-DF2": -3.19, "optB88-vdW": -3.33, "spread": "0.29 eV (8%)"}, "vibrations": "calculated", "desorption": {"log10_rate_constant_per_second": {"r²SCAN+rVV10": [-16.4, -8.7, -3.6], "rev-vdW-DF2": [-13.1, -6.0, -1.3], "optB88-vdW": [-14.8, -7.4, -2.4], "spread": [3.3, 2.7, 2.3]}}}, "fastest_reaction_by_r²SCAN+rVV10_at_250_C": {"equation": "Hf(NMe₂)₄ → C₈H₂₃HfN₄* + H*, by C–H scission", "doubts": ["Some of these results are doubtful; see the notes after them."], "sort": "scission of one of its C–H bonds", "lengths_at_its_top_Å": {"C–H, parting": 1.62}, "bader_charge_of_the_gas's_atoms_at_its_end_e": -1.29, "reaction_energy_eV": {"r²SCAN+rVV10": -2.76, "rev-vdW-DF2": -2.57, "optB88-vdW": -2.61, "spread": "0.19 eV (7%)"}, "vibrations": "calculated", "notes_on_the_results": {"doubts": ["By r²SCAN+rVV10 at 250 °C its H could return within a second, so its rate holds only if that H is carried off.", "Its reaction energy is that of a lower form of the product, to which no way was calculated."]}}, "other_reactions": [{"equation": "Hf(NMe₂)₄ → Hf(NMe₂)₃* + NMe₂*", "doubts": ["Some of these results are doubtful; see the notes after them."], "r²SCAN+rVV10": {"reaction_energy_eV": -3.54}, "notes_on_the_results": {"doubts": ["At 250 °C its product mostly falls back.", "Its reaction energy is that of a lower form of the product, to which no way was calculated."]}}]}, "HfO₂": {"cell": "1.19 nm², 105 atoms before the gas, 1×1 k-points and 540 eV", "doubts": ["Some of these results are doubtful; see the notes after them."], "whole_molecule": {"held_by": "1 bond between its Hf and the face's O, 1 bond between its N and the face's Hf and 1 hydrogen bond between its N and the face's H", "shortest_distances_Å": {"its Hf to the face's O": 2.13, "its N to the face's Hf": 2.33, "its N to the face's H": 1.88}, "its_most_stretched_bond": "Hf–N, by 11%", "bader_charge_of_the_bound_molecule_e": 0.07, "binding_energy_eV": {"r²SCAN+rVV10": -2.19, "rev-vdW-DF2": -1.83, "optB88-vdW": -2.14, "HSE06-D3(BJ)": -2.18, "ωB97M-V": -2.24, "spread": "0.41 eV (19%)"}, "vibrations": "calculated", "desorption": {"log10_rate_constant_per_second": {"r²SCAN+rVV10": [-2.5, 2.2, 5.5], "rev-vdW-DF2": [1.7, 5.7, 8.3], "optB88-vdW": [-1.9, 2.7, 5.9], "HSE06-D3(BJ)": [-2.4, 2.3, 5.5], "ωB97M-V": [-3.2, 1.7, 5.0], "spread": [4.9, 4.0, 3.3]}}}, "fastest_reaction_by_r²SCAN+rVV10_at_250_C": {"equation": "O–H* + Hf(NMe₂)₄ → O–Hf(NMe₂)₃* + HNMe₂", "doubts": ["Some of these results are doubtful; see the notes after them."], "sort": "exchange of its NMe₂ with the face's O–H", "lengths_at_its_top_Å": {"O–H, parting": 1.1, "H–N, forming": 1.5, "Hf–O, forming": 2.56}, "desorption_barrier_of_the_by_product_eV": {"r²SCAN+rVV10": 1.08, "rev-vdW-DF2": 0.94, "optB88-vdW": 1.08, "HSE06-D3(BJ)": 0.92, "ωB97M-V": 1.17, "spread": "0.25 eV (23%)"}, "vibrations": "calculated and estimated", "notes_on_the_results": {"doubts": ["Another proposed path, which might be lower, came to nothing in DFT."]}}, "other_reactions": [{"equation": "Hf(NMe₂)₄ → HfC₈H₂₄N₄(H)*, with what it took from the face in brackets", "no_result": "DFT followed it, but its top, its product or its rate was unsound, so its values are left out. As calculated it wasn't clearly faster than those that are given, though it might be."}, {"equation": "Hf(NMe₂)₄ → Hf(NMe₂)₃* + NMe₂*", "no_result": "DFT followed it, but its top, its product or its rate was unsound, so its values are left out. As calculated it wasn't clearly faster than those that are given, though it might be."}], "notes_on_the_results": {"doubts": ["The face has rearranged under the bound molecule, in that 1 of its Hf–O bonds parted. The binding includes that, and no barrier to it was searched for."]}}}, "inhibitor_on_the_clean_surfaces": {"TiSi₂(001)": {"cell": "1.57 nm², 96 atoms before the gas, 3×3 k-points and 510 eV", "doubts": ["Some of these results are doubtful; see the notes after them."], "whole_molecule": {"held_by": "1 bond between its N and the face's Ti", "shortest_distances_Å": {"its N to the face's Ti": 2.43}, "its_most_stretched_bond": "Si–N, by 5%", "bader_charge_of_the_bound_molecule_e": -0.08, "binding_energy_eV": {"r²SCAN+rVV10": -1.21, "rev-vdW-DF2": -1.01, "optB88-vdW": -1.23, "spread": "0.22 eV (18%)"}, "vibrations": "calculated", "desorption": {"log10_prefactor_per_second_at_250_C": 19.2, "log10_rate_constant_per_second": {"r²SCAN+rVV10": [6.1, 8.6, 10.3], "rev-vdW-DF2": [8.4, 10.5, 11.9], "optB88-vdW": [5.7, 8.3, 10.1], "spread": [2.7, 2.2, 1.8]}}}, "fastest_reaction_by_r²SCAN+rVV10_at_250_C": {"equation": "SiMe₃(NMe₂) → C₅H₁₄NSi* + H*, by C–H scission", "doubts": ["Some of these results are doubtful; see the notes after them."], "sort": "scission of one of its C–H bonds", "lengths_at_its_top_Å": {"C–H, parting": 1.56}, "bader_charge_of_the_gas's_atoms_at_its_end_e": -1.48, "reaction_energy_eV": {"r²SCAN+rVV10": -1.37, "rev-vdW-DF2": -1.27, "optB88-vdW": -1.32, "spread": "0.10 eV (7%)"}, "vibrations": "calculated", "log10_prefactor_per_second_at_250_C": 12.5, "notes_on_the_results": {"doubts": ["By r²SCAN+rVV10 at 250 °C its H could return within a second, so its rate holds only if that H is carried off.", "Its reaction energy is that of a lower form of the product, to which no way was calculated."]}}, "other_reactions": [{"equation": "SiMe₃(NMe₂) → SiMe₃* + NMe₂*, with further changes of bonds", "doubts": ["Some of these results are doubtful; see the notes after them."], "r²SCAN+rVV10": {"reaction_energy_eV": -1.36}, "notes_on_the_results": {"doubts": ["Bonds other than its own changed too, and the energies include that.", "Its reaction energy is that of a lower form of the product, to which no way was calculated."]}}], "notes_on_the_results": {"doubts": ["The face has rearranged under the bound molecule, in that 2 of its Si–Si and 2 of its Ti–Si bonds parted. The binding includes that, and no barrier to it was searched for."]}}, "HfO₂": {"cell": "1.19 nm², 105 atoms before the gas, 1×1 k-points and 540 eV", "whole_molecule": {"held_by": "1 bond between its N and the face's Hf", "shortest_distances_Å": {"its N to the face's Hf": 2.73}, "its_most_stretched_bond": "Si–N, by 4%", "bader_charge_of_the_bound_molecule_e": 0.02, "binding_energy_eV": {"r²SCAN+rVV10": -1.17, "rev-vdW-DF2": -0.89, "optB88-vdW": -1.18, "HSE06-D3(BJ)": -1.27, "ωB97M-V": -1.31, "spread": "0.42 eV (36%)"}, "vibrations": "calculated", "desorption": {"log10_prefactor_per_second_at_250_C": 19.3, "log10_rate_constant_per_second": {"r²SCAN+rVV10": [6.9, 9.3, 10.9], "rev-vdW-DF2": [10.4, 12.1, "at once"], "optB88-vdW": [6.9, 9.3, 10.9], "HSE06-D3(BJ)": [5.8, 8.4, 10.1], "ωB97M-V": [5.3, 8.0, 9.8], "spread": [5.1, 4.1, null]}}}, "fastest_reaction_by_r²SCAN+rVV10_at_250_C": {"equation": "O–H* + SiMe₃(NMe₂) → O–SiMe₃* + HNMe₂", "sort": "exchange of its NMe₂ with the face's O–H", "lengths_at_its_top_Å": {"O–H, parting": 1.67, "H–N, forming": 1.04, "Si–O, forming": 1.85}, "reaction_energy_with_the_by_product_in_the_gas_eV": {"r²SCAN+rVV10": -0.96, "rev-vdW-DF2": -0.85, "optB88-vdW": -0.94, "HSE06-D3(BJ)": -1.02, "ωB97M-V": -0.95, "spread": "0.17 eV (18%)"}, "desorption_barrier_of_the_by_product_eV": {"r²SCAN+rVV10": 0.95, "rev-vdW-DF2": 0.84, "optB88-vdW": 1.01, "HSE06-D3(BJ)": 0.97, "ωB97M-V": 0.93, "spread": "0.17 eV (18%)"}, "vibrations": "calculated", "log10_prefactor_per_second_at_250_C": 11.8}, "other_reactions": [{"equation": "SiMe₃(NMe₂) → SiMe₃* + NMe₂*, with further changes of bonds", "doubts": ["Some of these results are doubtful; see the notes after them."], "r²SCAN+rVV10": {"reaction_energy_eV": -1.41}, "notes_on_the_results": {"doubts": ["Bonds other than its own changed too, and the energies include that.", "Its reaction energy is that of a lower form of the product, to which no way was calculated."]}}]}}, "inhibitor_layers": {"TiSi₂(001)": {"form": "a layer of SiC₅H₁₄N and H from SiMe₃(NMe₂), held by C–Si and N–Ti bonds (SiMe₃(NMe₂) → SiC₅H₁₄N* + H*)", "molecules_in_the_cell": 2, "molecules_per_nm2": 1.3, "height_Å": 5.5, "bonds_to_the_face": {"C–Ti": {"for_each_molecule": 0.5, "mean_Å": 2.67}, "C–Si": {"for_each_molecule": 1.0, "mean_Å": 1.98}, "N–Ti": {"for_each_molecule": 1.0, "mean_Å": 2.42}}, "share_of_the_face_hidden_from_above": 0.6, "widest_opening_from_above_Å": 4.7, "widest_opening_with_one_missing_Å": 8.7, "energy_of_adding_the_first_eV": {"r²SCAN+rVV10": -1.35, "rev-vdW-DF2": -1.27, "optB88-vdW": -1.32, "spread": "0.08 eV (6%)"}, "loss_by_heat": {"equation": "C₅H₁₄NSi* → CH₂* + C₄H₁₂NSi*", "doubts": ["Only the scission of one of each molecule's Si–C bonds was searched. Its other bonds may part far sooner.", "Some of these results are doubtful; see the notes after them."], "reaction_energy_eV": {"r²SCAN+rVV10": 0.37, "rev-vdW-DF2": 0.32, "optB88-vdW": 0.4, "spread": "0.08 eV (22%)"}, "vibrations": "calculated and estimated", "log10_rate_of_crossing_its_top_per_molecule_per_second": {"r²SCAN+rVV10": [1.5, 3.7, 5.2], "rev-vdW-DF2": [3.1, 5.0, 6.3], "optB88-vdW": [2.0, 4.1, 5.6], "spread": [1.6, 1.3, 1.1]}, "notes_on_the_results": {"doubts": ["By r²SCAN+rVV10 at 250 °C its product mostly falls back, so its rate of crossing is an upper limit on its decomposing by this path.", "Bonds other than its own changed too, and the energies include that.", "In C₅H₁₄NSi* → CH₂* + C₄H₁₂NSi* nothing was followed to the gas. Its products lie where the path ended, which may be far above their lowest places. So the molecule may decompose nearly as fast as it crosses that top."]}}, "loss_by_H₂O": {"equation": "C₅H₁₄NSi* + H₂O → SiMe₃(NMe₂) + OH*", "reaction_energy_with_the_by_product_in_the_gas_eV": {"r²SCAN+rVV10": -0.4, "rev-vdW-DF2": -0.41, "optB88-vdW": -0.38, "spread": "0.03 eV (7%)"}, "vibrations": "calculated", "log10_rate_per_molecule_per_second": {"r²SCAN+rVV10": [2.1, 2.3, 2.3], "rev-vdW-DF2": [2.1, 2.2, 2.3], "optB88-vdW": [2.7, 2.7, 2.7], "spread": [0.6, 0.5, 0.4]}}}, "HfO₂": {"height_Å": 3.5, "bonds_to_the_face": {"Si–O": {"for_each_molecule": 1.0, "mean_Å": 1.66}}, "share_of_the_face_hidden_from_above": 0.76, "widest_opening_from_above_Å": 3.5, "widest_opening_with_one_missing_Å": 5.1, "face's_protons_left_in_the_cell": {"O–H": 5}, "energy_of_adding_the_first_eV": {"r²SCAN+rVV10": -1.02, "rev-vdW-DF2": -0.89, "optB88-vdW": -1.01, "HSE06-D3(BJ)": -1.08, "ωB97M-V": -1.03, "spread": "0.19 eV (19%)"}, "loss_by_heat": {"equation": "C₃H₉OSi* + H* → C₃H₁₀OSi", "note": "In r²SCAN+rVV10 its top is crossed far faster than this, and the rate is set by the escape of what leaves.", "reaction_energy_with_the_by_product_adsorbed_eV": {"r²SCAN+rVV10": 0.79, "rev-vdW-DF2": 0.72, "optB88-vdW": 0.72, "HSE06-D3(BJ)": 0.78, "ωB97M-V": 0.82, "spread": "0.10 eV (13%)"}, "reaction_energy_with_the_by_product_in_the_gas_eV": {"r²SCAN+rVV10": 2.28, "rev-vdW-DF2": 2.02, "optB88-vdW": 2.25, "HSE06-D3(BJ)": 2.31, "ωB97M-V": 2.36, "spread": "0.34 eV (15%)"}, "vibrations": "calculated", "log10_rate_per_molecule_per_second": {"r²SCAN+rVV10": [-7.8, -2.8, 0.5], "rev-vdW-DF2": [-4.7, -0.3, 2.6], "optB88-vdW": [-7.4, 0.8], "HSE06-D3(BJ)": [-8.2, -3.1, 0.3], "ωB97M-V": [-8.7, -3.6, -0.1]}}, "loss_by_H₂O": {"equation": "C₃H₉OSi* + H₂O → C₃H₁₀OSi + OH*", "reaction_energy_with_the_by_product_in_the_gas_eV": {"r²SCAN+rVV10": 0.47, "rev-vdW-DF2": 0.45, "optB88-vdW": 0.6, "HSE06-D3(BJ)": 0.62, "ωB97M-V": 0.55, "spread": "0.17 eV (36%)"}, "vibrations": "calculated", "log10_rate_per_molecule_per_second": {"r²SCAN+rVV10": [0.6, 1.0, 1.1], "rev-vdW-DF2": [0.1, 0.3, 0.5], "optB88-vdW": [0.1, 0.5, 0.7], "HSE06-D3(BJ)": [-0.7, -0.3, 0.0], "ωB97M-V": [-0.4, 0.3, 0.5], "spread": [1.3, 1.3, 1.1]}}}}, "precursor_on_a_full_layer": {"TiSi₂(001)": {"note": "These take the layer as given, though r²SCAN+rVV10 doesn't show it to stay at 150 or 250 or 350 °C.", "cell": "1.57 nm², with 140 atoms in the slab and its layer, 2×2 k-points and a cutoff of 510 eV", "not_searched": ["The products of scission of its Hf–NMe₂ bond didn't keep their bonds as DFT relaxed them."], "whole_molecule": {"held_by": "no bond or hydrogen bond, going by distances", "shortest_distances_Å": {"its H to the face's Ti": 2.21}, "height_of_its_Hf_above_the_undisturbed_layer's_highest_heavy_atom_Å": 0.8, "bader_charge_of_the_bound_molecule_e": -0.06, "binding_energy_eV": {"r²SCAN+rVV10": -0.97, "rev-vdW-DF2": -0.83, "optB88-vdW": -1.16, "spread": "0.33 eV (34%)"}, "vibrations": "estimated", "desorption": {"log10_prefactor_per_second_at_250_C": 19.1, "log10_rate_constant_per_second": {"r²SCAN+rVV10": [8.9, 10.8, 12.1], "rev-vdW-DF2": [10.5, 12.2, "at once"], "optB88-vdW": [6.6, 9.0, 10.6], "spread": [3.9, 3.2, null]}}}, "fastest_reaction_by_r²SCAN+rVV10_at_250_C": {"equation": "Hf(NMe₂)₄ → C₈H₂₃HfN₄* + H*, by C–H scission", "doubts": ["Some of these results are doubtful; see the notes after them."], "sort": "scission of one of its C–H bonds", "lengths_at_its_top_Å": {"C–H, parting": 1.64}, "reaction_energy_eV": {"r²SCAN+rVV10": -0.51, "rev-vdW-DF2": -0.37, "optB88-vdW": -0.68, "spread": "0.31 eV (61%)"}, "vibrations": "estimated", "log10_prefactor_per_second_at_250_C": 11.2, "notes_on_the_results": {"doubts": ["By r²SCAN+rVV10 at 250 °C its H could return within a second, so its rate holds only if that H is carried off."]}}}, "HfO₂": {"note": "These take the layer as given, though r²SCAN+rVV10 doesn't show it to stay at 350 °C.", "cell": "1.19 nm², with 141 atoms in the slab and its layer, 1×1 k-points and a cutoff of 540 eV", "not_searched": ["The clean face's reaction Hf(NMe₂)₄ → Hf(NMe₂)₃* + NMe₂* wasn't searched here."], "whole_molecule": {"held_by": "no bond or hydrogen bond, going by distances", "shortest_distances_Å": {"its N to an inhibitor's H": 2.48}, "height_of_its_Hf_above_the_undisturbed_layer's_highest_heavy_atom_Å": 0.6, "bader_charge_of_the_bound_molecule_e": 0.01, "binding_energy_eV": {"r²SCAN+rVV10": -0.94, "rev-vdW-DF2": -0.76, "optB88-vdW": -1.22, "HSE06-D3(BJ)": -1.06, "ωB97M-V": -1.1, "spread": "0.46 eV (49%)"}, "vibrations": "estimated", "desorption": {"log10_prefactor_per_second_at_250_C": 19.1, "log10_rate_constant_per_second": {"r²SCAN+rVV10": [9.2, 11.1, 12.4], "rev-vdW-DF2": [11.4, 12.9, "at once"], "optB88-vdW": [5.9, 8.5, 10.1], "HSE06-D3(BJ)": [7.8, 10.0, 11.4], "ωB97M-V": [7.3, 9.6, 11.1], "spread": [5.5, 4.4, null]}}}, "fastest_reaction_by_r²SCAN+rVV10_at_250_C": {"equation": "Hf(NMe₂)₄ → HfC₈H₂₄N₄(H)*, with what it took from the face in brackets", "doubts": ["Some of these results are doubtful; see the notes after them."], "sort": "a reaction in which the face's O–H bond parts", "lengths_at_its_top_Å": {"O–H, parting": 1.2, "N–H, forming": 1.34}, "reaction_energy_eV": {"r²SCAN+rVV10": -0.79, "rev-vdW-DF2": -0.58, "optB88-vdW": -1.09, "HSE06-D3(BJ)": -0.82, "ωB97M-V": -0.91, "spread": "0.51 eV (65%)"}, "vibrations": "calculated and estimated", "log10_prefactor_per_second_at_250_C": 10.8, "notes_on_the_results": {"doubts": ["By r²SCAN+rVV10 at 250 °C its product mostly falls back, so its rate rests on the assumed further step, and would be higher if that is quicker.", "Its product has a HfC₈H₂₅N₄ with no bond to the face or the layer. Whether that would stay wasn't calculated."]}}, "other_reactions": [{"equation": "O–H* + Hf(NMe₂)₄ → O–Hf(NMe₂)₃* + HNMe₂", "doubts": ["Some of these results are doubtful; see the notes after them."], "notes_on_the_results": {"doubts": ["The search drew one of the face's own O atoms 2.1 Å up in the products, and the energies include that. No barrier to that was calculated.", "Other bonds changed too, or an inhibitor was pushed up, and the energies include that."]}}, {"equation": "O–[C₃H₉Si]* + Hf(NMe₂)₄ → O–Hf(NMe₂)₃* + [C₃H₉Si]NMe₂, where the inhibitor's group is in square brackets", "doubts": ["Some of these results are doubtful; see the notes after them."], "notes_on_the_results": {"doubts": ["Its saddle wasn't followed down to the reactants and the products.", "Other bonds changed too, or an inhibitor was pushed up, and the energies include that."]}}]}}, "precursor_on_a_layer_with_one_molecule_missing": {"TiSi₂(001)": {"note": "These take the layer as given, though r²SCAN+rVV10 doesn't show it to stay at 150 or 250 or 350 °C.", "cell": "1.57 nm², with 118 atoms in the slab and its layer, 2×2 k-points and a cutoff of 510 eV", "not_searched": ["No further reaction was searched, since in the learned potential the precursor reacts freely with the face itself."], "whole_molecule": {"held_by": "bonding of its N to the face's Ti and bonding of its Hf to the face's Si", "shortest_distances_Å": {"its Hf to the face's Si": 2.84, "its N to the face's Ti": 2.12}, "height_of_its_Hf_above_the_undisturbed_layer's_highest_heavy_atom_Å": -2.3, "bader_charge_of_the_bound_molecule_e": -0.31, "binding_energy_eV": {"r²SCAN+rVV10": -3.12, "rev-vdW-DF2": -2.88, "optB88-vdW": -3.05, "spread": "0.24 eV (8%)"}, "vibrations": "estimated", "desorption": {"log10_prefactor_per_second_at_250_C": 24.6, "log10_rate_constant_per_second": {"r²SCAN+rVV10": [-11.5, -4.6, 0.1], "rev-vdW-DF2": [-8.6, -2.2, 2.0], "optB88-vdW": [-10.6, -3.9, 0.7], "spread": [2.9, 2.4, 1.9]}}}, "fastest_reaction_by_r²SCAN+rVV10_at_250_C": {"equation": "Hf(NMe₂)₄ → Hf(NMe₂)₃* + NMe₂*", "doubts": ["Some of these results are doubtful; see the notes after them."], "sort": "scission of its Hf–NMe₂ bond", "lengths_at_its_top_Å": {"Hf–N, parting": 3.17}, "reaction_energy_eV": {"r²SCAN+rVV10": -3.08, "rev-vdW-DF2": -2.87, "optB88-vdW": -3.02, "spread": "0.21 eV (7%)"}, "vibrations": "estimated", "log10_prefactor_per_second_at_250_C": 13.4, "notes_on_the_results": {"doubts": ["By r²SCAN+rVV10 at 250 °C its product mostly falls back, so its rate rests on the assumed further step, and would be higher if that is quicker, as when its parts move apart on the metal or one of them desorbs.", "Other bonds changed too, or an inhibitor was pushed up, and the energies include that."]}}}, "HfO₂": {"note": "These take the layer as given, though r²SCAN+rVV10 doesn't show it to stay at 350 °C.", "cell": "1.19 nm², with 129 atoms in the slab and its layer, 1×1 k-points and a cutoff of 540 eV", "not_searched": ["The clean face's reaction Hf(NMe₂)₄ → Hf(NMe₂)₃* + NMe₂* wasn't searched here."], "whole_molecule": {"held_by": "no bond or hydrogen bond, going by distances", "shortest_distances_Å": {"its H to the face's Hf": 2.69}, "height_of_its_Hf_above_the_undisturbed_layer's_highest_heavy_atom_Å": 0.2, "bader_charge_of_the_bound_molecule_e": 0.01, "binding_energy_eV": {"r²SCAN+rVV10": -1.04, "rev-vdW-DF2": -0.9, "optB88-vdW": -1.33, "HSE06-D3(BJ)": -1.25, "ωB97M-V": -1.15, "spread": "0.43 eV (41%)"}, "vibrations": "estimated", "desorption": {"log10_prefactor_per_second_at_250_C": 19.1, "log10_rate_constant_per_second": {"r²SCAN+rVV10": [8.1, 10.2, 11.6], "rev-vdW-DF2": [9.7, 11.5, 12.7], "optB88-vdW": [4.6, 7.4, 9.3], "HSE06-D3(BJ)": [5.6, 8.2, 9.9], "ωB97M-V": [6.8, 9.1, 10.7], "spread": [5.1, 4.1, 3.4]}}}, "other_reactions": [{"doubts": ["Its top is a structure with a sum of its reacting bonds' lengths held where, in DFT's own scan along that, the force on its spring changed sign.", "Some of these results are doubtful; see the notes after them."], "notes_on_the_results": {"doubts": ["Its top is a constrained structure, and no saddle.", "Other bonds changed too, or an inhibitor was pushed up, and the energies include that."]}}]}}, "comparison": {"about": "These are calculated steps on ideal slabs, and no forecast of whether or where a film grows, even where the methods agree. A rule that we built on such steps called 22 of 50 published cases of selective deposition rightly (44%), where always saying “no selectivity” gets 25. What follows comes from the same states as the rates above. The precursor's uptake is how often an empty site gains it for at least a second. Where the bound molecule stays that long, every collision is assumed to count, less any that a calculated saddle before that state turns back. Otherwise it's the collisions times the chance of its likeliest reaction that leaves its central atom there. It has a range where a product can fall back or carry that atom off, or where the whole molecule, if it ignored its neighbours, would fill most sites but leaves within a second, as the further step that uses that state up takes a second or no time. Where r²SCAN+rVV10 has a by-product leave within that second, its calculated exit is the further step, and gives no range. By our own criterion the inhibitor stays where a lone molecule takes the layer's form within 100 s at 100 Pa, and then can't return to the gas within a second. A form that loses an H to a metal, or an acidic one to a bare metallic nitride's N or a metal's adsorbed O (whose hop to the metal is assumed), stays instead unless it's over 0.2 eV uphill in free energy, with that H adsorbed or gone as H₂ at 0.1 Pa, and always where we lack the H's energy. The layer is then taken to be complete, unless heat removes one of its molecules, or takes one over the top of a scission on a metal (other than a β hydrogen's), within a second, which may only thin it, and the precursor then has no rate. Nor has it where a form that wouldn't last crosses such a top, or loses one of two fragments other than H, sooner than it returns to the gas. Otherwise, where no form stays the surface is taken to be clean, though a few molecules may still break there, and where only another form does, whose layer wasn't calculated, the precursor has no rate. A layer is full by our own cut-off on what a further molecule gains, and a missing molecule's site is as it was before the inhibitor came. Further bonds, cross-links and reactions of a molecule's leftover ligands are left out, and only a few sorts of loss were searched. A form that has given off a by-product is assumed not to return, though on a hydroxylated oxide it might, by taking a neighbouring OH's proton.", "the_inhibitor's_fate": {"TiSi₂(001)": {"note": "These leave out a possible way of decomposing, which wasn't searched.", "r²SCAN+rVV10": ["thins or decomposes", "thins or decomposes", "thins or decomposes"], "rev-vdW-DF2": ["thins or decomposes", "thins or decomposes", "thins or decomposes"], "optB88-vdW": ["thins or decomposes", "thins or decomposes", "thins or decomposes"]}, "HfO₂": {"r²SCAN+rVV10": ["stays", "stays", "thins or decomposes"], "rev-vdW-DF2": ["stays", "stays", "thins or decomposes"], "optB88-vdW": ["stays", "stays", "thins or decomposes"], "HSE06-D3(BJ)": ["stays", "stays", "thins or decomposes"], "ωB97M-V": ["stays", "stays", "stays"]}}, "log10_of_the_precursor's_uptake_on_TiSi₂(001)_over_that_on_HfO₂": {"without the inhibitor": {"r²SCAN+rVV10": [0.0, 0.0, 0.0], "rev-vdW-DF2": [0.0, 0.0, 0.2], "optB88-vdW": [0.0, 0.0, 0.0], "spread": [0.0, 0.0, 0.2]}}, "at_250_C": {"the inhibitor": "By r²SCAN+rVV10, on TiSi₂(001) the inhibitor thins or decomposes, and on HfO₂ it stays. On TiSi₂(001) the layer's form lasts only if the H that it loses is carried off. On TiSi₂(001) heat breaks up a better-held molecule of the layer in very roughly 10^-4 s (C₅H₁₄NSi* → CH₂* + C₄H₁₂NSi*, +0.4 eV), though its fragments may rejoin. What that leaves can differ from the calculated gap. On TiSi₂(001) H₂O removes a better-held molecule of the layer in about 10^-2 s (C₅H₁₄NSi* + H₂O → SiMe₃(NMe₂) + OH*, -0.4 eV). What that leaves can differ from the calculated gap. On HfO₂ heat removes a better-held molecule of the layer in about 10^3 s (C₃H₉OSi* + H* → C₃H₁₀OSi, +2.3 eV). What that leaves can differ from the calculated gap. On HfO₂ H₂O removes a better-held molecule of the layer in about 10^-1 s (C₃H₉OSi* + H₂O → C₃H₁₀OSi + OH*, +0.5 eV). What that leaves can differ from the calculated gap. On HfO₂ one more molecule would still lower the free energy, by about 0.8 eV, so a real layer is probably denser, and may block better. The film's own surface is like HfO₂, so in this model further doses of the inhibitor would fare on the film as they do there.", "without the inhibitor": "By r²SCAN+rVV10, on TiSi₂(001) the precursor binds by 3.5 eV and stays, and is assumed to be taken up at every collision, which is an upper limit, as any barrier on its way in is left out. On HfO₂ the precursor is taken up by reacting (O–H* + Hf(NMe₂)₄ → O–Hf(NMe₂)₃* + HNMe₂), at about 10^4 s⁻¹. Its calculated uptake is within tenfold on the two by all 3 methods. It's over 1 s⁻¹ on both by all 3 methods."}}, "run_times": {"about": "Measured hours of all the calculations that this pair draws on, most of which other records share. A card is a GPU.", "programs": ["dft", "dft", "PET-MAD-S 1.6.0", "simple-dftd3 1.7"], "r²SCAN+rVV10": {"core_hours": 1965.24}, "rev-vdW-DF2": {"core_hours": 124.41}, "optB88-vdW": {"core_hours": 104.36}, "HSE06-D3(BJ)": {"core_hours": 12.44, "card_hours": 0.41}, "ωB97M-V": {"core_hours": 35.39, "card_hours": 0.89}, "searches, and other runs": {"core_hours": 609.87, "card_hours": 0.35}}}